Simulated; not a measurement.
{"formula": "Co2NiPtN", "space_group": "P4/mmm", "property": "magnetocrystalline anisotropy and orbital moments", "method": {"name": "r²SCAN with spin–orbit coupling, in the projected form, by second variation, summed by tetrahedra, without the spins' canting", "program": "dft", "known_error": "On 20 ferromagnetic metals in our tests, given their measured structures and orders, it had the measured easy direction for 16 and the anisotropy constant within a factor of two for 10, but another order can reverse its sign. r²SCAN has no unique form for spins that can tilt. On 60 random magnets with small cells, in the DFT code but with smearing, older PAW data and coarser k-meshes, the spin–orbit part in its multicollinear form, which we trust less, differed from the projected form's by a median of 21%, and had the other sign for 6."}, "notes": ["With so heavy an element, second variation can be a third off a self-consistent result.", "The anisotropy is for 0 K, and includes the dipolar energy. We haven't tested the orbital moments against measurements.", "The remaining notes are on the crystal's structure and ground state.", "r²SCAN can give a metal moments that are too large, or that the real one lacks, and can choose the wrong order."], "values": {"anisotropy_constant_MJ_per_m3": -1.07, "anisotropy_energy_meV_per_magnetic_atom": -0.12, "easy_plane_at_right_angles_to": "c", "direction_is_clear_of_the_k_point_error": true, "field_that_turns_it_out_of_the_plane_T": 2.8, "spin_magnetisation_T": 0.97, "orbital_moments_μB": {"spins along c": {"Co": 0.035, "Ni": 0.011, "Pt": 0.117, "N": 0.005}, "spins along [110]": {"Co": 0.042, "Ni": 0.007, "Pt": 0.116, "N": 0.002}}}, "structure": {"cell": {"a": 3.773, "c": 3.834}, "sites": [["Co", "2e", 0, 0.5, 0.5], ["Ni", "1a", 0, 0, 0], ["Pt", "1c", 0.5, 0.5, 0], ["N", "1b", 0, 0, 0.5]], "relaxed_in": "r²SCAN", "starting_structure": "a calculated one from the Alexandria database"}, "ground_state": {"method": "r²SCAN", "program": "dft", "energy_above_hull_meV_per_atom": 75, "magnetic_order": "ferromagnetic"}, "notes_on_the_results": {"notes": ["Spin–orbit coupling is added to the collinear state by second variation. In r²SCAN the spin moments within atomic spheres are Co 1.78, Ni 0.54, Pt 0.30, N 0.12 μB. The magnetic atoms are taken to be those of Co and Ni.", "The spins lie in the plane at right angles to c. Along c they cost 0.121 meV per magnetic atom more, so K = −1.07 MJ/m³, to within about 0.12 from the k-points and how they are summed. Within the plane, [110] is easier than a by 0.020 meV per magnetic atom.", "In meV per magnetic atom, the energy along [110] less that along c is made of −0.123 from spin–orbit coupling in second variation with smearing, +0.014 from removing the smearing and −0.012 from the dipolar fields between the atoms (without a sample's shape). Half the change in each element's spin–orbit energy is Co −0.139, Ni +0.163, Pt −0.135, N −0.002. That splits what two elements cause together equally between them, and would add up to the first part if second order were exact.", "Orbital moments are means over a site's atoms, projected on orthogonalised (Löwdin) atomic orbitals, in second variation, and positive where parallel to the atom's spin.", "As a magnet it has no easy axis, and so no magnetic hardness.", "The dipolar part is summed over the spin density of the run without spin–orbit coupling. It leaves out each atom's field on itself, taking an atom to be all the points that lie nearest to it. With touching spheres as the atoms, it would be −0.010 meV per magnetic atom, in place of −0.012.", "In its projected form, r²SCAN sees the spin density only along the direction that is being tested, so a tilt of the spins away from that direction has no exchange field. Symmetry lets the spins cant when they lie along some of these directions. The projected form leaves out the energy of that canting, which can exceed the whole anisotropy, and reverse its sign.", "The finest k-mesh has 18,522 points. The directions' energies are summed on it by tetrahedra, which have no smearing but converge more slowly with the k-mesh. The density, the spin and orbital moments and the elements' shares have a Gaussian smearing of 0.1 eV. The PAW data and the cutoff, of 627 eV, are the defaults of the DFT code."]}, "run_times": {"this_property": ["r²SCAN single point (5 atoms, 686 k-points, spin-polarised): 27 s on 4 vCPUs (Intel Xeon).", "NumPy and SciPy, dipolar sum over the spin density: 3 s on 4 vCPUs (Intel Xeon).", "r²SCAN single point with force-theorem magnetic anisotropy, continued from the converged state, 2 runs (5 atoms, 686 k-points, spin-polarised): 2.5 min (5,488-point k-mesh for the non-self-consistent bands) and 5.0 min (18,522-point k-mesh for the non-self-consistent bands) on 4 vCPUs (Intel Xeon).", "Together these used 32 vCPU-minutes."]}}